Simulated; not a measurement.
{"formula": "Y4MgCu5", "space_group": "P4/mmm", "property": "orbital make-up of the electronic states", "method": {"name": "r²SCAN, with Löwdin's projections of the states", "program": "our DFT code", "known_error": "In our tests on 61 crystals, our DFT code and VASP agreed within 0.05 eV on a centre and 1 point on a share nine times in ten, but another choice of orbitals often changes a share by 10 to 60% of itself, and typically moves a centre by 0.1 eV, or by 0.3 for an early metal's d and 0.7 for a metal's p."}, "notes": ["Our DFT code projects the states on free atoms' orbitals, made orthogonal by Löwdin's method, and our own script averages over energy, so counts and shares are approximate.", "A shell's centre is the mean energy of the middle 80% of its filled states, over all its element's atoms, and its marks are the means around their 10% and 90% points. Its count includes its share of the bonds, so a formally empty shell has one too.", "Energies are from the Fermi level, and states are counted down to −12 eV, or −17 for Y 4d. A shell may have gaps between its marks, so its centre is a mean and needn't be a level. Weight in a distant band can pull a mark far out, and the centre too.", "Densities of states are of both spins, and are converged to about 5%, except beside narrow peaks and in dips. Those at the Fermi level are averaged over about 0.1 eV, so beside a steep edge they take in its tail.", "The rest of the states lies in shells that aren't named, such as most elements' outer s, or in no orbital, as between the atoms. Most metals' empty p shells aren't projected on, so their neighbours' counts and shares take in part of that weight.", "The d shell of Y is wide enough to take in part of the neighbours' states, so its weight in the filled states and at the Fermi level can be too high."], "structure": {"cell": {"a": 3.412, "c": 16.98}, "sites": [["Y", "2g", 0, 0, 0.1899], ["Y", "2g", 0, 0, 0.3964], ["Mg", "1a", 0, 0, 0], ["Cu", "1d", 0.5, 0.5, 0.5], ["Cu", "2h", 0.5, 0.5, 0.0841], ["Cu", "2h", 0.5, 0.5, 0.2932]], "relaxed_in": "r²SCAN", "starting_structure": "a calculated one from the Alexandria database"}, "values": {"filled_shells": {"Y 4d": {"electrons_per_atom": 2.3, "centre_eV": -2.02, "lower_mark_eV": -4.1, "upper_mark_eV": -0.3}, "Cu 3d": {"electrons_per_atom": 9.7, "centre_eV": -3.15, "lower_mark_eV": -3.6, "upper_mark_eV": -2.6}}, "states_at_the_fermi_level_per_eV_per_atom": 0.56, "mean_states_per_eV_per_atom_in_ranges_from_the_fermi_level": {"−1.5 to 0 eV": 0.52, "−0.3 to 0 eV": 0.6, "0 to 0.3 eV": 0.58, "0 to 1.5 eV": 0.66}, "shares_at_the_fermi_level_percent": {"Y 4d": 58, "Cu 3d": 9, "the rest": 34}, "states_at_the_fermi_level_per_eV_per_atom_of_its_element": {"Y 4d": 0.81, "Cu 3d": 0.097}}, "ground_state": {"method": "r²SCAN", "program": "our DFT code", "energy_above_hull_meV_per_atom": 69, "magnetic_order": "none"}, "notes_on_the_results": {"notes": ["Within 1.5 eV of the Fermi level the density of states, per eV and atom and averaged over about 0.1 eV, is highest (1.24) at +0.65 eV. It stays above half of that from +0.23 to +0.88 eV. Within 1.5 eV of the Fermi level it is lowest (0.29) at the lower end of that range."]}, "run_times": {"this_property": ["Our DFT code, r²SCAN single point with density of states (10 atoms, 300 k-points, 1,444-point k-mesh for the density of states): 19 s on 16 vCPUs (AMD EPYC)."]}}